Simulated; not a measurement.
{"formula": "CaSnVF6", "space_group": "P-31c", "property": "Bader charges", "method": {"name": "r²SCAN+U (U = 1 eV on V), with Bader's analysis of the density", "program": "our DFT code", "known_error": "In our tests on over 100 crystals, our DFT code's and VASP's mean charges of an element differed by 0.01 e in the median, and by about 0.3 e at most, in perchlorates, where our DFT code's match a calculation with all the electrons."}, "notes": ["A Bader charge is not an oxidation state: in a salt it's usually smaller, and in an alloy it also counts how the atoms share the space.", "Our own script averages the atoms' charges, and gives any maximum of the density on a bond between two like atoms of a non-metal or metalloid to those atoms.", "The values leave out spin–orbit coupling.", "The remaining notes are on the crystal's structure and ground state.", "In our tests on five chlorides and bromides, the gap in r²SCAN with a U was up to 1.5 eV too narrow. We have tested no fluoride, whose gap may be several eV too narrow.", "r²SCAN+U can choose the wrong magnetic order, or give one to a crystal that really has none."], "caution": "The crystal's structure or ground state is in some doubt; see the notes after the results.", "values": {"mean_charges_e": {"Ca": 1.68, "Sn": 1.69, "V": 1.61, "F": -0.83}, "mean_basin_volumes_Å3": {"Ca": 11.9, "Sn": 20.4, "V": 10.6, "F": 16.1}}, "structure": {"cell": {"a": 5.732, "c": 9.823}, "sites": [["Ca", "2c", "1/3", "2/3", 0.25], ["Sn", "2b", 0, 0, 0], ["V", "2d", "2/3", "1/3", 0.25], ["F", "12i", 0.0217, 0.3615, 0.6361]], "relaxed_in": "r²SCAN+U (U = 1 eV on V)", "starting_structure": "a calculated one from the Alexandria database"}, "ground_state": {"method": "r²SCAN+U", "program": "our DFT code", "energy_above_hull_meV_per_atom": 126, "magnetic_order": "ferromagnetic", "kind_of_order_is_decided_in_this_method": false}, "notes_on_the_results": {"notes": ["The remaining notes are on the crystal's structure and ground state.", "The magnetic order is undecided, since the lowest states are too close to rank with confidence.", "The gap depends on the order: in r²SCAN+U and on the same k-points, another state, with opposed spins and no net moment, has a gap that is 0.08 eV wider."]}, "run_times": {"this_property": ["Our DFT code, r²SCAN+U single point with Bader charges (18 atoms, 196 k-points, spin-polarised): 27 s on 16 vCPUs (AMD EPYC)."]}}